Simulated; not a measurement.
{"formula": "RbCuUTe3", "space_group": "Cmcm", "property": "effective masses", "method": {"name": "r²SCAN+rVV10 without spin–orbit coupling or phonons, as the bare bands' conductivity masses, averaged over each edge's carriers at 300 K", "program": "The DFT code and BoltzTraP2 26.3.1", "known_error": "We have no test on magnets or on bands as narrow as its holes', whose masses depend strongly on the functional, and whose real carriers often hop as small polarons."}, "notes": ["A carrier's mass is the harmonic mean over directions.", "The distance to the next band is the least at one k-point, among the states within 0.1 eV of the edge.", "The moments are held in their order, which a real crystal may have lost at 300 K. Another order, even of nearly the same energy, can halve or double a heavy mass.", "Values are capped at 50 mₑ. A heavier mass is only rough, and the interpolation's noise can make it far too light.", "In reality an actinide's 5f bands are much changed by spin–orbit coupling and by correlation, which are left out, so the figures for any edge that is made of them are only a rough guide.", "The remaining notes are on the crystal's structure and ground state.", "A partly filled 5f shell has several states in r²SCAN, and a calculation can end in one that is up to 0.1 eV per atom above the lowest, with another gap and another ranking of the magnetic orders.", "The ground state's moments on uranium are the spins alone, without the orbital moments that spin–orbit coupling brings. The real moments on uranium, and their order, may be quite different, or they may vanish.", "With moments on an open 5f shell, the gap in r²SCAN+rVV10 was typically one to two thirds of HSE06's in our tests, both without spin–orbit coupling, which may narrow them.", "r²SCAN+rVV10 can choose the wrong magnetic order, or give one to a crystal that really has none."], "caution": "Some of these results are doubtful; see the notes after them.", "structure": {"cell": {"a": 4.335, "b": 15.924, "c": 11.436}, "sites": [["Rb", "4c", 0, 0.2558, 0.25], ["Cu", "4c", 0, 0.5346, 0.25], ["U", "4a", 0, 0, 0], ["Te", "4c", 0, 0.9376, 0.25], ["Te", "8f", 0, 0.3709, 0.5635]], "relaxed_in": "r²SCAN+rVV10", "starting_structure": "a calculated one from the Open Quantum Materials Database"}, "values": {"electron_mass_mₑ": 2.5, "electron_masses_by_direction_mₑ": {"along c": 1.6, "along a": 1.8, "along b": "over 50"}, "electron_density_of_states_mass_mₑ": 3.9, "effective_density_of_conduction_states_at_300_K_per_cm3": 1.9e+20, "distance_to_the_next_conduction_band_of_its_spin_eV": 0.12, "hole_mass_mₑ": 3.0, "hole_masses_by_direction_mₑ": {"along c": 1.1, "along a": 29, "along b": "over 50"}, "hole_density_of_states_mass_mₑ": 6.3, "effective_density_of_valence_states_at_300_K_per_cm3": 3.9e+20, "distance_to_the_next_valence_band_of_its_spin_eV": 0.0}, "ground_state": {"method": "r²SCAN+rVV10", "program": "dft", "energy_above_hull_meV_per_atom": 0, "magnetic_order": "antiferromagnetic"}, "notes_on_the_results": {"notes": ["Electrons: 1.58 mₑ along c, 1.75 along a and 96 along b, with a harmonic mean of 2.47. Their density-of-states mass, with all bands and valleys, is 3.88 mₑ. At the edge's own wavevector, the next band of its spin lies 0.30 eV higher. Among the states within 0.1 eV of the edge, that vertical distance falls to about 0.12 eV.", "Holes: 1.06 mₑ along c, 29.2 along a and 130 along b, with a harmonic mean of 3.05. Their density-of-states mass, with all bands and valleys, is 6.26 mₑ. At the edge's own wavevector, the next band of its spin lies 0.08 eV lower. Among the states within 0.1 eV of the edge, that vertical distance falls to zero.", "The gap of these bands, 0.54 eV, is well under HSE06's, 1.59, so their edges may be other states than the real ones, or have other shapes.", "The magnetic cell is twice as large as the crystal's primitive cell. That folds the bands, so the next band can be the same one, brought from another wavevector.", "The remaining notes are on the crystal's structure and ground state.", "The ground state's band edges weren't searched for again with spin–orbit coupling, so its gap with that may be too wide."]}, "run_times": {"this_property": ["r²SCAN+rVV10 single point with band energies, 7 runs (24 atoms, 72 k-points, spin-polarised): from 1.8 min (bands at 82 k-points) to 8.7 min (bands at 320 k-points) on 16 vCPUs, summing to 39 min.", "BoltzTraP2, band interpolation and Boltzmann transport (24 atoms, 24 bands, 514 irreducible k-points): 13 s on 4 vCPUs (AMD EPYC).", "Together these used 10 vCPU-hours."]}}